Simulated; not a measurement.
{"formula": "Rh2MnGe", "space_group": "Fm-3m", "property": "optical response and colour of a metal", "method": {"name": "r²SCAN", "program": "dft", "known_error": "In our tests on 21 metals, its reflectance near 633 nm missed the measured one by 4 percentage points in the median, but by 19 to 28 in copper, TiN and AuAl₂, and in an earlier test by 38 in VN."}, "notes": ["The spectrum is that of independent particles, without local fields or spin–orbit coupling. The free electrons' damping isn't calculated, but taken as 0.1 eV. The transitions between bands are smeared by 0.1 eV, and their lifetimes, which would smooth peaks and dips, are left out.", "A reflectance is a flat surface's at normal incidence, and the colour is that of its mirror reflection in daylight. They and ε are means over polarisations. The film is free-standing and has that mean ε, and the sunlight is AM1.5G. The sphere is far smaller than the wavelength, and a value for a range is a mean over photon energy. The dip is the lowest clear local minimum from 390 to 750 nm, and its place is only rough.", "These are the figures of the magnetic order that is given, and can change much with that order. The plasma energy and colour can be far off if the moments are false.", "The lowest plasmon is taken as the first energy at which ε₁ rises through zero with an ε₂ under 2, or under 5 if that zero is sharp. The strongest peak of energy loss can lie far higher. Over 8 eV ε₁ often grazes zero, so the plasmon can be many eV wide, and another zero could have counted. Its energy hasn't been tested against measurement.", "The remaining notes are on the crystal's structure and ground state.", "r²SCAN can give a metal moments that are too large, or that the real one lacks, and can choose the wrong order."], "structure": {"cell": {"a": 6.036}, "sites": [["Rh", "8c", 0.25, 0.25, 0.25], ["Mn", "4a", 0, 0, 0], ["Ge", "4b", 0.5, 0.5, 0.5]], "relaxed_in": "r²SCAN", "starting_structure": "a calculated one from the Materials Project"}, "values": {"unscreened_plasma_energy_of_free_electrons_eV": 4.72, "lowest_plasmon_eV": 19.29, "interband_onset_eV": null, "reflectance_percent": {"450 nm": 43, "550 nm": 45, "633 nm": 46, "650 nm": 47}, "permittivity_at_633_nm": {"ε1": 5.4, "ε2": 17}, "dip_in_reflectance": {"wavelength_nm": 400, "reflectance_percent": 36}, "interband_ε2": {"0.5 eV": 19, "0.75 eV": 20, "1 eV": 17, "1.25 eV": 16, "1.5 eV": 17, "2 eV": 16, "3 eV": 11, "5 eV": 9.6}, "colour_CIELAB": {"L*": 73, "a*": 0, "b*": 3, "C*": 3}, "sunlight_absorbed_by_an_opaque_piece_percent": 50, "daylight_through_a_10_nm_film_percent": 28, "absorption_of_a_small_sphere_in_water_um2_per_um3": {"400 to 700 nm": 14, "700 to 1350 nm": 7.0}, "mean_interband_ε2_from_800_to_2500_nm": 18}, "ground_state": {"method": "r²SCAN", "program": "dft", "energy_above_hull_meV_per_atom": 0, "magnetic_order": "ferromagnetic"}, "notes_on_the_results": {"notes": ["The mean ε₁ first rises through zero at 1.13 eV, but with an ε₂ of 17 that is too damped to count as a plasmon. The lowest zero that is sharp, or has little loss, is the plasmon at 19.29 eV.", "Up to 8 eV, the mean ε₂ of the transitions between bands has a local peak of 17 at 3.8 eV. It is already over 1 at 0.3 eV, the lowest energy that is looked at, so no onset is given. A clear window, in which it stays under 1 just above the plasmon, is looked for only where the plasmon lies under 5 eV.", "Between 0.5 and 5 eV, a small sphere of it in water absorbs with its most prominent peak at 3.00 eV, where its cross-section for each volume is 20 μm² per μm³ and ε is 3.8 + 11i. By 5 eV that cross-section has risen further, to 51. The sphere's plasmon needs ε₁ near −3.5 and a small ε₂."]}, "run_times": {"this_property": ["r²SCAN single point with independent-particle optics (4 atoms, 16×16×16 k-mesh, 33 empty bands, spin-polarised): 5.0 min on 4 vCPUs (Intel Xeon 6975P-C)."]}}